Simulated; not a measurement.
{"formula": "CaZnGe2O6", "space_group": "C2/c", "property": "elastic stiffness", "method": {"name": "r²SCAN, from the stresses under strains of about 1% with the atoms relaxed, at 0 K", "program": "dft", "known_error": "In our tests of r²SCAN on semiconductors and insulators without moments, the bulk modulus was typically 6% from the measured one (167 crystals), and the shear modulus 4%, mostly too high (57)."}, "notes": ["The constants are the independent ones, in Voigt's notation, with x along a and y in the plane of a and b.", "The first three moduli are a polycrystal's, as Hill's means of Reuss's and Voigt's bounds, and they give the sound speeds and the Debye temperature. The hydrostatic bulk modulus is a single crystal's, in the limit of zero pressure. The minimum conductivity is Cahill's estimate of what vibrations alone would carry in the same solid fully disordered, at high temperature, and isn't the crystal's.", "An elastically stable crystal can still have unstable vibrations.", "The remaining notes are on the crystal's structure and ground state.", "The gap in r²SCAN is typically 20 to 30% too narrow, by our tests."], "values": {"bulk_modulus_GPa": 108, "shear_modulus_GPa": 49.9, "young_modulus_GPa": 130, "poisson_ratio": 0.3, "elastically_stable": true, "elastic_constants_GPa": {"C11": 204, "C12": 74.2, "C13": 77.8, "C22": 142, "C23": 74.2, "C33": 213, "C44": 58.3, "C55": 39.4, "C66": 49.1, "C15": 20.4, "C25": 10.5, "C35": 8.4, "C46": 8.8}, "density_g_per_cm3": 4.82, "hydrostatic_bulk_modulus_GPa": 104, "bulk_modulus_bounds_GPa": [104, 112], "shear_modulus_bounds_GPa": [48.2, 51.6], "universal_anisotropy_index": 0.42, "bulk_over_shear_modulus": 2.17, "young_moduli_along_x_y_z_GPa": [152, 103, 165], "linear_compressibilities_along_x_y_z_per_TPa": [2.64, 4.74, 2.2], "longitudinal_sound_speed_km_per_s": 6.02, "transverse_sound_speed_km_per_s": 3.22, "mean_sound_speed_km_per_s": 3.59, "debye_temperature_K": 468, "minimum_lattice_thermal_conductivity_W_per_m_K": 1.3}, "structure": {"cell": {"a": 10.173, "b": 8.958, "c": 5.434, "beta": 105.26}, "sites": [["Ca", "4e", 0, 0.1956, 0.25], ["Zn", "4e", 0, 0.5916, 0.25], ["Ge", "8f", 0.2157, 0.0986, 0.7732], ["O", "8f", 0.1085, 0.4076, 0.1343], ["O", "8f", 0.1372, 0.2631, 0.6564], ["O", "8f", 0.1413, 0.0294, 0.0153]], "relaxed_in": "r²SCAN", "starting_structure": "a measured one from the Crystallography Open Database"}, "ground_state": {"method": "r²SCAN", "program": "dft", "energy_above_hull_meV_per_atom": 10, "magnetic_order": "none"}, "run_times": {"this_property": ["r²SCAN relaxation in a fixed cell for the elastic constants, 9 runs (20 atoms, 90 k-points): from 12 s (3 steps) to 21 s (5 steps) on 16 vCPUs (AMD EPYC), summing to 2.6 min."]}}